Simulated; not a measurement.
{"formula": "TiCuB", "space_group": "Cmcm", "property": "electric field gradients and quadrupole couplings", "method": {"name": "r²SCAN", "program": "dft", "known_error": "In our tests on 74 crystals, 83 quadrupole couplings of various elements lay typically 10% from the measured ones, and within 25% four times in five, though small ones can be far off."}, "notes": ["The gradients are for atoms at rest. Vzz is the tensor's principal value of largest size. A coupling is the size of eQVzz/h, for the isotope's tabulated quadrupole moment Q (Stone, IAEA, INDC(NDS)-0833, 2021)."], "caution": "Some of these results are doubtful; see the notes after them.", "structure": {"cell": {"a": 3.252, "b": 13.243, "c": 3.007}, "sites": [["Ti", "4c", 0, 0.0922, 0.25], ["Cu", "4c", 0, 0.2952, 0.25], ["B", "4c", 0, 0.466, 0.25]], "relaxed_in": "r²SCAN", "starting_structure": "a calculated one from the Alexandria database"}, "values": {"sites": {"Ti": {"Vzz_1e21_V_per_m2": -1.48, "asymmetry": 1.0, "isotope": "49Ti", "quadrupole_coupling_size_MHz": 8.83, "highest_NQR_line_MHz": 1.69}, "Cu": {"Vzz_1e21_V_per_m2": -0.52, "asymmetry": 0.88, "Vzz_axis": "along a", "isotope": "63Cu", "quadrupole_coupling_size_MHz": 2.77, "highest_NQR_line_MHz": 1.55}, "B": {"Vzz_1e21_V_per_m2": 0.26, "asymmetry": 0.58, "isotope": "11B", "quadrupole_coupling_size_MHz": 0.257, "highest_NQR_line_MHz": 0.135}}}, "ground_state": {"method": "r²SCAN", "program": "dft", "energy_above_hull_meV_per_atom": 0, "magnetic_order": "none"}, "notes_on_the_results": {"notes": ["By Löwdin's projections, Cu's d orbitals hold 9.68 electrons, and dxy + dx²−y² − (dxz + dyz)/2 − dz² is −0.03, with z along the axis of Vzz. These counts move charge from anions to cations, so they compare only between sites with like neighbours, and to about 0.03 electron. A positive imbalance makes Vzz more positive, but uneven p orbitals, which aren't counted, often outweigh it.", "At Ti and B, a coarser mesh of k-points may change the gradient by up to a quarter, or by 0.04 × 10²¹ V/m² where it is small.", "Where the asymmetry is near 1, Vzz's sign and axis say little."]}, "run_times": {"this_property": ["r²SCAN single point with electric field gradients (6 atoms, 6,600 k-points): 19 s on 16 vCPUs (AMD EPYC).", "r²SCAN single point with electric field gradients (6 atoms, 2,880 k-points): 33 s on 4 vCPUs (AMD EPYC).", "r²SCAN single point (6 atoms, 1,404 k-points): 16 s on 4 vCPUs (AMD EPYC).", "Together these used 8.3 vCPU-minutes."]}}